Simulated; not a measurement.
{"formula": "Cu12VAs3S16", "space_group": "R3c", "property": "relaxed structure and formation energy", "method": {"name": "r²SCAN", "program": "dft", "known_error": "On compounds other than oxides and halides in our tests, it missed measured formation enthalpies by 0.06 eV per atom and volumes by 1.6% on average. Its competing phases and elements may have used any of our builds. Put on one zero, their energies agreed within 0.13 meV per atom in nine of ten, but about one magnetic run in fifty ended in another state."}, "notes": ["A learned potential took the relaxation's first steps, and DFT finished it. No distortion of lower symmetry was looked for, except any that an order of spins or orbitals brings, so the crystal may be unstable against one.", "The hull is built from a list of measured and predicted phases of these elements, in the same method. Most of those were relaxed by a learned potential and then loosely by DFT, which in a few left the potential's cell as it was.", "In our tests the cohesive energies of 22 transition metals missed by 0.4 eV per atom on average, and a compound carries its elements' errors in proportion.", "A label such as Cu1 counts that element's sites, in the structure's order.", "Our list of phases has no other structure of this formula, so none was compared.", "The relaxed crystal is itself among the listed phases, one from the Materials Project.", "r²SCAN puts Cu's and Ag's filled d levels too high, so such a compound's gap is typically 0.6 to 1.1 eV too narrow, and can close."], "values": {"formation_energy_eV_per_atom": -0.388, "energy_above_hull_meV_per_atom": 22, "cohesive_energy_eV_per_atom": 3.74, "band_gap_eV": 0.72, "gap_is_direct": true, "least_direct_gap_eV": 0.72, "density_g_per_cm3": 4.45, "volume_Å3_per_atom": 18.07, "magnetic_order": "none", "dimensions_of_bonding": 3, "is_polar": true, "nearest_neighbours_Å": {"As–S": 2.19, "V–S": 2.19, "Cu–S": 2.26}, "neighbours": {"Cu1 and Cu2": "4 S at 2.26 to 2.36 Å [CuS₄ tetrahedron, angles 107 to 114°]", "Cu3 and Cu4": "4 S at 2.28 to 2.31 Å and 1 V at 2.70 to 2.72 Å [CuS₄ tetrahedron, angles 103 to 116°]", "V": "4 S (1 at 2.19 and 3 at 2.21 Å) and 6 Cu (3 at 2.70 and 3 at 2.72 Å) [VS₄ tetrahedron]", "As": "4 S (1 at 2.19 and 3 at 2.26 Å) [AsS₄ tetrahedron, angles 108 to 115°]", "S1": "1 V at 2.19 Å and 3 Cu at 2.28 Å", "S2, S3 and S6": "3 Cu at 2.26 to 2.30 Å and 1 As at 2.26 Å", "S4": "1 As at 2.19 Å and 2 Cu at 2.27 and 2.28 Å", "S5": "1 V at 2.21 Å and 4 Cu (1 at 2.30, 2 at 2.31 and 1 at 2.36 Å)"}, "shortest_distances_of_other_pairs_Å": {"Cu–Cu": 3.54}, "lowest_mixture_of_other_formulas": [{"formula": "Cu9As4S12", "space_group": "R3", "share_of_atoms": 0.586, "formation_energy_eV_per_atom": -0.323, "structure_is_by_analogy": true}, {"formula": "Cu3VS4", "space_group": "P-43m", "share_of_atoms": 0.25, "formation_energy_eV_per_atom": -0.718, "structure_is_from": "the Materials Project"}, {"formula": "CuS", "space_group": "R-3m", "share_of_atoms": 0.141, "formation_energy_eV_per_atom": -0.293, "structure_is_from": "our own calculations"}, {"formula": "S", "share_of_atoms": 0.023}], "energy_above_that_mixture_meV_per_atom": 22}, "structure": {"cell": {"a": 14.851, "c": 18.169}, "sites": [["Cu", "18b", 0.0019, 0.2458, 0.0028], ["Cu", "18b", 0.002, 0.5005, 1], ["Cu", "18b", 0.0851, 0.1714, 0.6617], ["Cu", "18b", 0.1706, 0.084, 0.3354], ["V", "6a", 0, 0, 0.249], ["As", "18b", 0.0021, 0.2504, 0.5017], ["S", "6a", 0, 0, 0.3695], ["S", "18b", 0.0009, 0.2547, 0.3773], ["S", "18b", 0.0017, 0.2524, 0.8765], ["S", "18b", 0.0744, 0.1602, 0.5368], ["S", "18b", 0.1618, 0.0801, 0.2089], ["S", "18b", 0.1668, 0.3365, 0.209]], "relaxed_in": "r²SCAN", "before_relaxation": {"source": "a calculated one from the Materials Project", "space_group": "R3c", "cell": {"a": 14.979, "c": 18.308}, "sites": [["Cu", "18b", 0.0008, 0.2494, 0], ["Cu", "18b", 0.0008, 0.5003, 0.9991], ["Cu", "18b", 0.0859, 0.172, 0.6625], ["Cu", "18b", 0.171, 0.0854, 0.3354], ["V", "6a", 0, 0, 0.2492], ["As", "18b", 0.0026, 0.2494, 0.5007], ["S", "6a", 0, 0, 0.3695], ["S", "18b", 0.0021, 0.2536, 0.3754], ["S", "18b", 0.0026, 0.2534, 0.8751], ["S", "18b", 0.0801, 0.1649, 0.5375], ["S", "18b", 0.1615, 0.0806, 0.2088], ["S", "18b", 0.1682, 0.3371, 0.2087]]}}, "notes_on_the_results": {"notes": ["Through its 4 S, Cu1 shares corners with 7 Cu (Cu–S–Cu 102 to 113°) and 4 As. Through its 4 S, Cu2 shares corners with 9 Cu (Cu–S–Cu 106 to 113°), 1 V and 3 As. Through their 4 S, Cu3 and Cu4 each share an edge with 1 V, and corners with 9 Cu (Cu–S–Cu 102 to 113°) and 2 As. Through its 4 S, V shares edges with 6 Cu, and corners with 3 Cu. Through its 4 S, As shares corners with 11 Cu.", "The formation energy is relative to fcc Cu, bcc V, black As (not its usual form) and orthorhombic S₈.", "The CuS in the mixture lies 8 meV per atom below a measured form, which is in space group P6_3/mmc (COD 9009723).", "No lower state came from starting with parallel spins.", "The band gap is direct, at Γ."]}, "run_times": {"relaxation_and_ground_state": ["The learned potential PET-OMat, first guess at the structure, which DFT may not use (64 atoms): 16 s on 4 vCPUs (AMD EPYC).", "r²SCAN single point, 2 runs (64 atoms, 3×3×3 k-mesh, spin-polarised): 54 s and 88 s (light settings) on 16 vCPUs.", "r²SCAN single point (64 atoms, 32 k-points): 4 s on one H100 GPU.", "r²SCAN single point (64 atoms, 3×3×3 k-mesh, light settings): 2.0 min on 4 vCPUs (Intel Xeon).", "r²SCAN relaxation (64 atoms, 3×3×3 k-mesh, 5 steps): 1.8 min on 4 vCPUs (AMD EPYC 9R45).", "r²SCAN single point with band energies (64 atoms, 3×3×3 k-mesh, bands at 27 k-points): 93 s on 16 vCPUs (Intel Xeon).", "r²SCAN single point with band energies (64 atoms, 3×3×3 k-mesh, bands at 3 k-points): 4 s on one H100 GPU.", "Together these used 79 vCPU-minutes and 8 s of an H100."]}}